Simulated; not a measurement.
{"formula": "AgAl5Te8", "space_group": "P-42m", "property": "Seebeck coefficient against doping and temperature", "of": {"carriers": "electrons"}, "method": {"name": "Boltzmann equation at a constant relaxation time, on HSE06's bands with spin–orbit coupling, as our own script fitted them to its levels and r²SCAN's", "program": "The DFT code and BoltzTraP2 26.3.1", "known_error": "In our only tests with gaps over 1 eV in r²SCAN, on three oxides and TiCoSb, whose gaps reach 2.2 eV, it fell short of all 14 measured coefficients, typically by a third. Our checks add no k-points between the lines that a note describes, so a value can occasionally be off by several times what they show, above all where many bands cross near an edge, as in a supercell."}, "notes": ["Each mass is that of one parabolic band with as many electrons and the same conductivity or Seebeck coefficient.", "The values without an axis are for grains of all orientations side by side.", "While one sign of carrier conducts, the coefficient depends on how the relaxation time changes with energy, and not on its length. The second set of values has scattering in proportion to the density of states, which in doped crystals missed measurements by more, nearly always falling short, and sometimes had the wrong sign.", "Doping only moves the Fermi level in the static crystal's bands, which is crude at 10²¹ per cm³. Phonon drag and polarons are left out, and whether the crystal can be so doped or so heated isn't calculated.", "The remaining notes are on the crystal's structure and ground state.", "r²SCAN+rVV10 puts Cu's and Ag's filled d levels too high, so such a compound's gap is typically 0.6 to 1.1 eV too narrow, and can close."], "caution": "The crystal's structure or ground state is in some doubt; see the notes after the results.", "structure": {"cell": {"a": 5.94, "c": 12.338}, "sites": [["Ag", "1a", 0, 0, 0], ["Al", "1b", 0.5, 0.5, 0.5], ["Al", "4m", 0, 0.5, 0.2516], ["Te", "4n", 0.2329, 0.2329, 0.3871], ["Te", "4n", 0.2696, 0.2696, 0.8716]], "relaxed_in": "r²SCAN+rVV10", "starting_structure": "a calculated one, made by putting other elements into a structure from the Materials Project or the Crystallography Open Database and relaxing it with the learned potential PET-OMat"}, "values": {"net_doping_per_cm3": [1e+18, 1e+19, 1e+20, 1e+21], "seebeck_coefficient_microvolt_per_K": {"300 K": [-491, -300, -138, -47], "600 K": [-612, -416, -231, -90], "900 K": [-680, -482, -290, -126]}, "seebeck_coefficient_with_scattering_by_density_of_states_microvolt_per_K": {"300 K": [-382, -201, -77, -25], "600 K": [-517, -322, -151, -47], "900 K": [-591, -394, -208, -70]}, "seebeck_coefficient_by_axis_microvolt_per_K": {"a": {"300 K": [-493, -302, -144, -49], "600 K": [-621, -424, -239, -95], "900 K": [-689, -492, -299, -132]}, "c": {"300 K": [-486, -293, -123, -37], "600 K": [-588, -390, -204, -68], "900 K": [-647, -449, -257, -96]}}, "conductivity_over_relaxation_time_1e18_per_ohm_m_s": {"300 K": [0.065, 0.64, 6.0, 51], "600 K": [0.058, 0.58, 5.6, 50], "900 K": [0.054, 0.54, 5.3, 48]}, "conductivity_over_relaxation_time_by_axis_1e18_per_ohm_m_s": {"a": {"300 K": [0.069, 0.68, 6.4, 62], "600 K": [0.064, 0.64, 6.3, 61], "900 K": [0.062, 0.62, 6.2, 60]}, "c": {"300 K": [0.057, 0.57, 5.0, 28], "600 K": [0.045, 0.45, 4.1, 27], "900 K": [0.036, 0.36, 3.4, 25]}}, "undoped_seebeck_coefficient_microvolt_per_K": {"900 K": -266}, "undoped_seebeck_coefficient_with_scattering_by_density_of_states_microvolt_per_K": {"900 K": -574}, "undoped_seebeck_coefficient_by_axis_microvolt_per_K": {"a": {"900 K": -140}, "c": {"900 K": -999}}, "undoped_conductivity_over_relaxation_time_1e18_per_ohm_m_s": {"900 K": 0.0006}, "undoped_conductivity_over_relaxation_time_by_axis_1e18_per_ohm_m_s": {"a": {"900 K": 0.00077}, "c": {"900 K": 0.00026}}, "undoped_carriers_of_each_sign_per_cm3": {"900 K": 7000000000000000.0}, "fermi_level_above_the_conduction_band_bottom_eV": {"300 K": [-0.07, 0.0, 0.08, 0.27], "600 K": [-0.21, -0.09, 0.04, 0.26], "900 K": [-0.39, -0.21, -0.02, 0.24]}, "conductivity_mass_in_electron_masses": {"300 K": [0.43, 0.44, 0.47, 0.55], "600 K": [0.49, 0.49, 0.5, 0.56], "900 K": [0.53, 0.53, 0.53, 0.59]}, "seebeck_mass_in_electron_masses": {"300 K": [0.98, 1.0, 1.2, 1.6], "600 K": [1.3, 1.3, 1.3, 1.6], "900 K": [1.4, 1.4, 1.5, 1.6]}, "highest_power_factor_over_relaxation_time_1e10_W_per_m_K2_s": {"300 K": 13, "600 K": 42, "900 K": 76}, "doping_at_that_power_factor_per_cm3": {"300 K": 5e+20, "600 K": 6e+20, "900 K": 9e+20}, "seebeck_coefficient_at_that_power_factor_microvolt_per_K": {"300 K": -72, "600 K": -114, "900 K": -133}, "with_a_coefficient_of_at_least_100_microvolt_per_K": {"highest_power_factor_over_relaxation_time_1e10_W_per_m_K2_s": {"300 K": 12}, "doping_at_that_power_factor_per_cm3": {"300 K": 2e+20}, "seebeck_coefficient_at_that_power_factor_microvolt_per_K": {"300 K": -101}}, "gap_of_these_bands_eV": 1.63}, "ground_state": {"method": "r²SCAN+rVV10", "program": "dft", "energy_above_hull_meV_per_atom": 8, "magnetic_order": "none"}, "notes_on_the_results": {"notes": ["The bands are r²SCAN's, corrected by a fit to HSE06's own levels at 34 k-points. Near the edges the fit misses a point that is left out of it by about 4 meV, on average.", "The bands have a gap of 1.63 eV, against a gap of 1.29 eV in r²SCAN with spin–orbit coupling.", "The sums count the calculated bands' states within 1.2 eV of the band edges, with BoltzTraP2's limit on the Fermi function's argument (fd._FD_XMAX) set to 60. For the second set, our script finds the mean squared velocity at each energy in bins of 0.005 meV, on up to eight randomly shifted k-meshes.", "BoltzTraP2 interpolated the bands from 595 k-points that symmetry leaves distinct, and misses further points near the edges by about 2 meV. The crystal's lattice planes lie up to 12.3 Å apart, so each k-point near a band edge was put on a line of 16 across the zone, at right angles to those planes. As a check, the sums were repeated with lines of half as many, and with a Fourier series that is smoother from one line to the next, each time with other random shifts. That changes the given tables of Seebeck coefficients and conductivities by 2% or less, with a coefficient's size taken as at least 86 μV/K and at most 500.", "The undoped values hang on the gap, and the coefficient above all on the assumption that electrons and holes have the same relaxation time. At 900 K they hold only for a perfect crystal, since a real one's defects can outnumber so few carriers. At 300 and 600 K so few carriers cross the gap that they aren't given.", "The highest power factor is sought among the dopings of 10¹⁷ to 10²¹ per cm³ that give the coefficient the carriers' own sign, and leave the Fermi level within 0.5 eV of the gap. At 300 K its coefficient is under 100 μV/K in size, so the carriers' own conduction of heat would leave a poor thermoelectric.", "The remaining notes are on the crystal's structure and ground state.", "Another structure of this formula, one built by analogy with a form of AgIn₅Te₈, in space group C2, lies 6 meV per atom below the crystal."]}, "run_times": {"this_property": ["r²SCAN single point, 2 runs (14 atoms): 16 s (32 k-points) and 29 s (100 k-points) on 4 vCPUs (AMD EPYC).", "r²SCAN single point with band energies, 2 runs (14 atoms, 32 k-points): 21 s (bands at 9 k-points) and 31 s (bands at 25 k-points) on 4 vCPUs (AMD EPYC).", "r²SCAN+SOC single point with band energies, 5 runs (14 atoms, 32 k-points): from 16 s (bands at 18 k-points) to 1.8 min (bands at 84 k-points) on 16 vCPUs, summing to 4.1 min.", "Gaussian-process model of a hybrid's correction to the bands, 3 runs: 2 to 3 s each on 4 vCPUs (AMD EPYC), summing to 8 s.", "HSE06+SOC single point with band energies, 2 runs (14 atoms, 8 k-points, light settings): 2.4 min (bands at 18 k-points) and 3.5 min (bands at 12 k-points) on 32 vCPUs.", "r²SCAN+SOC single point with band energies, 5 runs (14 atoms, 32 k-points, bands at 75 k-points): 1.9 to 9.6 min each on 16 vCPUs (Intel Xeon), summing to 23 min.", "BoltzTraP2, band interpolation and Boltzmann transport, 3 runs (14 atoms, 24 bands): from 12 s to 15 s (both of those: 595 irreducible k-points) on 4 vCPUs (Intel Xeon), summing to 39 s.", "Together these used 11 vCPU-hours."]}}